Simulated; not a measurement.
{"step": "Pt(acac)* + O* → Pt* + CH3C(O)2CHC(CH3)O*", "abbreviations": {"acac": "acetylacetonate, C5H7O2"}, "face": "Pt(111)", "about": "Part of a network of reactions for the thermal atomic layer deposition of Pt on itself. The slab was cut from the crystal at rev-vdW-DF2's lattice (a = 3.954 Å), and is 6.8 Å thick, with its lowest 50% of atoms held. In rev-vdW-DF2's tests of this slab with Cl, CO and an adatom, a finer k-mesh than the energies' moved an energy of adsorption by up to 0.02 eV (1.5%), a wider cell (where the site was the same) by 0.03 eV (1.7%), and more held layers by 0.04 eV (2.7%), where the percentages are of those energies' mean size.", "method": "Plane-wave PAW DFT in our DFT code. rev-vdW-DF2 made the structures and vibrations, from starts that learned potentials proposed, and r²SCAN+rVV10, optB88-vdW and RPBE are single points on those structures. optB88-vdW is close kin to rev-vdW-DF2, so their agreement shows little, and RPBE has no dispersion, so it binds large fragments too weakly. A star marks what is adsorbed. Each fragment is alone in its cell on a clean face, where a film that grows is crowded and rough. Energies are electronic, with no zero-point energy unless they say so. The slab is Pt76, with its lowest 38 atoms held, in a cell of 1.29 nm² by 25 Å, with a dipole correction. Its k-mesh is 2×2 shifted for structures and 3×3 shifted for energies, which are extrapolated from a Gaussian smearing of 0.2 eV. Each energy had a search for lower electronic states. rev-vdW-DF2's also tested for a magnet, and the other methods have spin only where it found one. Wavenumbers are with the slab held still, so by the reduced mass the stretch of a bond to one of its atoms is too low, by up to about half where that atom is much the lighter. Reactants and products are each at their lowest found, and apart, from runs that aren't among those timed here. Atoms count as bonded within 1.22 times the sum of their covalent radii plus 0.1 Å, and hollows of different stacking aren't told apart.", "search": "The learned potential PET-MAD began 32 scans, and refined the lowest. Another learned potential climbed from 32 copies of the lowest tops. DFT tried 1 of the lowest paths, and a lower one may exist. Moves between sites and conformers are taken to be faster than the step. One calculator jumped between all these structures, which is the likely cause of any warning on its trajectory's energy.", "known_errors": ["Against 15 barriers of small molecules on Ru, Rh, Ir and NiAl, derived from measurements (three are those of functionals that match molecular beams, one of them RPBE), the mean absolute error was 0.41 eV (46% of the mean size) in rev-vdW-DF2, 0.50 (55%) in r²SCAN+rVV10, 0.35 (39%) in optB88-vdW and 0.16 (18%) in RPBE. On average rev-vdW-DF2 put the 7 from the gas 0.56 eV (77%) too low, the 5 splittings on the surface 0.29 eV (31%) too low and the 3 recombinations 0.28 eV (22%) too high. In rev-vdW-DF2, 29 differences between them of over 0.2 eV (0.87 on average) were 58% off, and 86% had the right sign. So rev-vdW-DF2 missed our pass mark (0.2 eV and 25%, with differences under 50% off and 85% right in sign). RPBE met it. Trends between faces are barely tested. No measured case had a halogen, a precursor or a large ligand, or was on Mo or a silicide.", "In all 26 whole reactions that were checked against tabulated enthalpies (of metal halides, carbonyls and RuO₄), all four methods put the way from the gaseous precursor to the film too far uphill, by a mean 1.6 to 1.9 eV a molecule (47% to 57% of the mean size). Their spread doesn't show this error, and how it's shared among the steps is unknown.", "A random 162 steps were searched again on PET-MAD alone, about three times as hard and from another seed. In rev-vdW-DF2 its top was over 0.1 eV lower (about 14% of a typical barrier) in 24, and that much higher in 11. Only 10 of the lower ones were converged saddles that lead to the products, and those were at most 0.5 eV lower.", "As a test of the program alone, VASP made r²SCAN+rVV10 single points on the same structures for 1099 steps of smaller fragments without spin. Its barriers differed from our DFT code's by a mean 0.004 eV (0.6% of their mean size), and by at most 0.03."], "outcome": "On the lowest proposed path DFT couldn't converge this step's saddle, so the barrier is only an estimate, which may be too high or too low. The top is no stationary point: DFT relaxed it with its reacting coordinates held where PET-MAD's path was highest, and with springs on any other bond within the adsorbate that was about to part. Its distances from the slab were held too, as a first relaxation slid away from that point or was otherwise unsound. ", "reaction_energy_eV": {"rev-vdW-DF2": 0.81, "r²SCAN+rVV10": 0.7, "optB88-vdW": 0.91, "RPBE": 1.48, "range": "0.78 eV, 80% of their mean size (0.21 eV without RPBE)", "signs": "agree"}, "in_rev-vdW-DF2": {"apart": {"Pt(acac)*": "Pt to 3 Pt", "O*": "O to 3 Pt", "Pt*": "Pt to 3 Pt", "CH3C(O)2CHC(CH3)O*": "O to 1 Pt (×3); C to 1 Pt"}, "at_the_top": {"bonds_to_the_slab_Å": {"Pt1–Pt(s)": [2.49, 2.56, 2.57], "C8–Pt(s)": [2.1], "O16–Pt(s)": [2.07]}, "own_bonds_Å": {"C2–C6": 1.53, "Pt1–O7": 2.04, "C6–O7": 1.41, "C6–C8": 1.56, "C8–C10": 1.49, "C10–C11": 1.51, "C10–O15": 1.25, "C6–O16": 1.42}, "bader_charge_e": -0.54, "bader_charges_e": {"Pt1": 0.3, "C2": 0.03, "C6": 0.97, "O7": -0.89, "C8": -0.08, "C10": 0.89, "C11": -0.01, "O15": -1.07, "O16": -0.87}, "work_function_eV": {"clean": 5.95, "with_it": 5.24}, "d_band_centre_of_the_bonded_atoms_when_clean_eV": -2.18, "largest_move_of_a_slab_atom_Å": 0.26, "wavenumbers_cm-1": "60i 47 81 86 94 100 124 147 153 156 197 224 259 278 352 392 464 498 541 577 636 657 765 832 872 897 941 979 1007 1046 1066 1095 1156 1293 1325 1338 1394 1406 1420 1427 1533 2916 2948 2962 2971 3027 3035 3049"}}, "run_times": ["a search for a fragment's poses with the learned potential PET-MAD (91 atoms): 1,266 s on 16 vCPUs (Intel Xeon).", "a search for a step's saddles with the learned potential PET-MAD (92 atoms): 2,305 s on 16 vCPUs (AMD EPYC).", "rev-vdW-DF2 search for a saddle and its ends in our DFT code, with the learned potential PET-MAD choosing the steps (92 atoms): 7,704 s on 16 vCPUs (AMD EPYC).", "rev-vdW-DF2 relaxation of a slab in our DFT code (76 atoms): 85 s on 16 vCPUs (Intel Xeon).", "rev-vdW-DF2 single point on a slab in our DFT code, with a search for lower electronic states, 3 runs (76 to 92 atoms): 26 to 758 s each on 16 vCPUs (AMD EPYC).", "r²SCAN+rVV10 single point on a slab in our DFT code, with a search for lower electronic states, 2 runs (76 to 92 atoms): 201 to 428 s each on 16 vCPUs (AMD EPYC, Intel Xeon).", "optB88-vdW single point on a slab in our DFT code, with a search for lower electronic states, 2 runs (76 to 92 atoms): 106 to 135 s each on 16 vCPUs (AMD EPYC).", "RPBE single point on a slab in our DFT code, with a search for lower electronic states, 2 runs (76 to 92 atoms): 88 to 224 s each on 16 vCPUs (Intel Xeon).", "searches for saddles and their ends with a learned potential, and not DFT (92 atoms): 26 s on one shared H100.", "rev-vdW-DF2 relaxation of a held top in our DFT code, with the learned potential PET-MAD choosing the steps (92 atoms): 225 s on 16 vCPUs (Intel Xeon).", "rev-vdW-DF2 force constants of an adsorbate by finite differences in our DFT code, 3 runs (92 atoms): 847 to 1,398 s each on 16 vCPUs (AMD EPYC, Intel Xeon)."]}